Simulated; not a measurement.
{"formula": "Mg3PdSn", "space_group": "Pmma", "property": "optical response and colour of a metal", "method": {"name": "r²SCAN", "program": "dft", "known_error": "In our tests on 21 metals, its reflectance near 633 nm missed the measured one by 4 percentage points in the median, but by 19 to 28 in copper, TiN and AuAl₂, and in an earlier test by 38 in VN."}, "notes": ["The spectrum is that of independent particles, without local fields or spin–orbit coupling. The free electrons' damping isn't calculated, but taken as 0.1 eV. The transitions between bands are smeared by 0.1 eV, and their lifetimes, which would smooth peaks and dips, are left out.", "A reflectance is a flat surface's at normal incidence, and the colour is that of its mirror reflection in daylight. They and ε are means over polarisations. The film is free-standing and has that mean ε, and the sunlight is AM1.5G. The sphere is far smaller than the wavelength, and a value for a range is a mean over photon energy. The dip is the lowest clear local minimum from 390 to 750 nm, and its place is only rough.", "The lowest plasmon is taken as the first energy at which ε₁ rises through zero with an ε₂ under 2, or under 5 if that zero is sharp. The strongest peak of energy loss can lie far higher. Over 8 eV ε₁ often grazes zero, so the plasmon can be many eV wide, and another zero could have counted. Its energy hasn't been tested against measurement."], "structure": {"cell": {"a": 8.779, "b": 3.063, "c": 7.669}, "sites": [["Mg", "2e", 0.25, 0, 0.0651], ["Mg", "4i", 0.046, 0, 0.7114], ["Pd", "2b", 0, 0.5, 0], ["Sn", "2f", 0.25, 0.5, 0.4464]], "relaxed_in": "r²SCAN", "starting_structure": "a calculated one from the Alexandria database"}, "values": {"unscreened_plasma_energy_of_free_electrons_eV": 5.95, "least_unscreened_plasma_energy_over_polarisations_eV": 4.95, "polarisation_of_plasmon_and_onset": "along b", "lowest_plasmon_eV": 11.25, "interband_onset_eV": null, "reflectance_percent": {"450 nm": 71, "550 nm": 69, "633 nm": 69, "650 nm": 69}, "permittivity_at_633_nm": {"ε1": -14, "ε2": 27}, "dip_in_reflectance": {"wavelength_nm": 740, "reflectance_percent": 66}, "interband_ε2": {"0.5 eV": 56, "0.75 eV": 43, "1 eV": 31, "1.25 eV": 33, "1.5 eV": 27, "2 eV": 26, "3 eV": 10, "5 eV": 3.0}, "plasmonic_quality_−ε1/ε2_at_633_nm": 0.52, "colour_CIELAB": {"L*": 87, "a*": 0, "b*": -1, "C*": 1}, "sunlight_absorbed_by_an_opaque_piece_percent": 28, "daylight_through_a_10_nm_film_percent": 17, "width_of_hyperbolic_range_eV": 0.0, "absorption_of_a_small_sphere_in_water_um2_per_um3": {"400 to 700 nm": 12, "700 to 1350 nm": 4.0}, "mean_interband_ε2_from_800_to_2500_nm": 37}, "ground_state": {"method": "r²SCAN", "program": "dft", "energy_above_hull_meV_per_atom": 95, "magnetic_order": "none"}, "notes_on_the_results": {"notes": ["The free electrons' plasma energy is 5.95 eV (5.5 along a, 7.2 along b and 4.9 along c). The plasmon is given for light polarised along b, where the crystal conducts best. With the transitions between bands, the lowest plasmon lies at 11.25 eV, where that polarisation's ε₁ rises through zero and ε₂, with the free electrons' part, is 0.65.", "For light polarised along b, the ε₂ of the transitions between bands is already over 1 at 0.3 eV, the lowest energy that is looked at, so no onset is given. A clear window, in which it stays under 1 just above the plasmon, is looked for only where the plasmon lies under 5 eV.", "At 633 nm, depending on the polarisation, it reflects 67% along a, 71% along b and 70% along c, a contrast of 4 points.", "The absorption of a small sphere of it in water has no strong, clear peak between 0.5 and 5 eV, but rises to 155 μm² per μm³ by 5 eV. The sphere's plasmon needs ε₁ near −3.5 and a small ε₂."]}, "run_times": {"this_property": ["r²SCAN single point with independent-particle optics (10 atoms, 320 k-points, 160-point k-mesh for the optics, 134 bands, k·p interpolation between the k-points): 3.2 min on 4 vCPUs (Intel Xeon)."]}}